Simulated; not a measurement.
{"formula": "Dy2ReC2", "space_group": "Pnma", "property": "Bader charges", "method": {"name": "r²SCAN, with Bader's analysis of the density", "program": "our DFT code", "known_error": "In our tests on ten compounds of lanthanides with 4f in the core, our DFT code's charge on the lanthanide was 0.03 to 0.08 e higher than VASP's, and no other element's differed by more."}, "notes": ["Sites are numbered by element in the order of the structure's list, and are given only where an element's atoms differ by 0.05 e or more.", "A Bader charge is not an oxidation state: in a salt it's usually smaller, and in an alloy it also counts how the atoms share the space.", "Our own script averages the atoms' charges, and gives any maximum of the density on a bond between two like atoms of a non-metal or metalloid to those atoms.", "Electrons between the atoms, as in an electride, count as an atom's unless the density has a maximum there.", "The values leave out spin–orbit coupling.", "The remaining notes are on the crystal's structure and ground state.", "Dy is calculated as trivalent, with its 4f electrons held in the core, so their moment and levels are left out. Its PAW file is pslibrary's, regenerated with an added f projector that was set by agreement with VASP.", "The ground state's values with spin–orbit coupling are our DFT code's without it, plus the changes that VASP finds in r²SCAN, since our DFT code can't add it with our PAW files that hold 4f electrons in the core."], "values": {"mean_charges_e": {"Dy": 1.62, "Re": 0.1, "C": -1.67}, "charges_of_unlike_sites_e": {"Dy1": 1.57, "Dy2": 1.68, "C1": -1.75, "C2": -1.59}, "mean_basin_volumes_Å3": {"Dy": 15.9, "Re": 22.0, "C": 14.2}}, "structure": {"cell": {"a": 6.548, "b": 5.106, "c": 9.846}, "sites": [["Dy", "4c", 0.0324, 0.25, 0.2157], ["Dy", "4c", 0.1805, 0.25, 0.5558], ["Re", "4c", 0.2217, 0.25, 0.865], ["C", "4c", 0.321, 0.25, 0.0474], ["C", "4c", 0.4546, 0.25, 0.741]], "relaxed_in": "r²SCAN", "starting_structure": "a calculated one from the Materials Project"}, "ground_state": {"method": "r²SCAN", "program": "our DFT code", "energy_above_hull_meV_per_atom": 0, "magnetic_order_without_4f_moments": "none"}, "run_times": {"this_property": ["Our DFT code, r²SCAN single point with Bader charges (20 atoms, 280 k-points): 27 s on 16 vCPUs (AMD EPYC)."]}}